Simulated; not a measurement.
{"property": "core-level binding energies and their shifts (XPS)", "surface": "fluorinated wurtzite ZnO(10-10), with 11.9 F per nm²", "species": "F2 (fluorine), after a reaction on the surface. It is split into 2 × F (bonded to the surface's Zn). Within the adsorbate 1 F–F bond opened. Within the slab 5 Zn–O bonds opened and 1 Zn–O and 1 O–O bonds formed.", "structure_from": "r²SCAN+rVV10 in our DFT code relaxed it, after a search with a learned potential. That search was for the whole adsorbate and met this product on the way, so other products may lie lower, and the barrier to it wasn't calculated. In that functional it lies at -3.61 eV from the clean slab and the free adsorbate.", "series": ["Core levels of the products of the adsorption of fluorinating gases on fluorinated wurtzite ZnO(10-10), with 11.9 F per nm², changing the gas", "Core levels of the products of the adsorption of F2 on fluorinated crystalline oxides, changing the oxide", "Core levels of the products of the adsorption of F2 on wurtzite ZnO(10-10), changing how the surface is ended"], "slab": "The slab was cut from the bulk crystal, with 4 bilayers, of which the lowest 2 are held. Some of the top layer's O were each exchanged for two F, at places that were sought with the learned potential PET-MAD and ranked in r²SCAN+rVV10. That layer is an oxyfluoride, with about a quarter of the F below the surface. Its back has the same ending, which is held too. Here its cell has 34 F, 64 Zn and 48 O in all, on 1.34 nm², which makes 0.75 of the added species per nm². The clean face is metastable, as a rearranged form of a slab of 144 atoms lies about 1.6 eV lower in r²SCAN+rVV10.", "definition": "A binding energy is the energy that takes one electron out of that atom's core shell, with the other electrons relaxed and the nuclei held, as in the main line of an X-ray photoelectron spectrum (XPS). It counts from the clean face's vacuum level, with the substrate's own lines held where they are on the clean face, as spectra are aligned in practice. A measured spectrum counts from the sample's Fermi level, and so lies several eV lower, so it's the distances between the lines here, the substrate's included, that compare with one. A shift is this line less the other, so that a positive one is a higher binding energy. Its initial-state part is the change in the depth of the shell's Kohn–Sham level without a hole, and its final-state part is the rest, which is negative where the hole is better screened. Satellites, multiplets and vibrations are left out.", "method": "Plane-wave PAW DFT in VASP 6.6.1, in r²SCAN, HSE06 and PBEsol, all on that one structure, with a cutoff of 450 eV, real-space projectors, Gaussian smearing of 0.05 eV, the Γ point, and the Coulomb kernel cut off across the vacuum. The PAW files are F, Zn and O. Each energy is the difference of two self-consistent total energies, with and without the hole (ΔSCF). The hole is spherical and has no spin, and the rest of the core is frozen. The runs have no spin. The electron leaves the slab. Our own classical correction turns the thin slab, with a hole in every cell, into a thick solid with one hole. It treats the hole as a charge in a layered dielectric (after Komsa and Pasquarello, Phys. Rev. Lett. 110, 095505, 2013), whose permittivity is the slab's own answer to a field in r²SCAN. With a hole the bands' fillings are held, with few or no empty bands, so VASP's warnings of too few bands and of their order are expected. The energy is minimised until a step gains under 3 meV, or for at most 16 steps (twice, if those still gain over 30), in PBEsol from the ground state's orbitals, and then in each other functional from the last one's. That aims at the state which grows out of the ground state, though where the hole pulls an empty level down, electrons can drift into it. Charges are Bader's, from critic2, and count the hole's own. They're only a rough guide to a shift, since a hole makes its atom's basin swell, and the border between two atoms of one element moves easily. So a species' gain of Bader electrons overstates what the hole draws from the slab, most of all where its atom is bonded to the surface. A bond here is a distance within about 0.4 Å of the sum of two covalent radii.", "scale": "The calculation gives only differences, so each functional is made to match one measured line of each element, which no shift depends on: F 1s at 694.31 eV in HF gas (as given by Beach, 1985); Zn 2p3/2 at 1021.8 eV from the Fermi level in zinc (as given by the X-Ray Data Booklet), with HSE06 made to match r²SCAN on ZnMe2 gas instead; O 1s at 539.9 eV in H2O gas (as given by Ozaki et al., 2016). ", "known_errors": "Our lab check was on OH, water and small molecules on oxides, half of them on TiO₂. r²SCAN missed 14 measured shifts between two lines of one element in one sample by 0.30 eV on average, or 11% of their mean size (HSE06 by 0.31 eV and PBEsol by 0.29 eV), and by 1.1 at most, and had the right sign in 14 of the 14 of 0.2 eV or more. It missed 4 distances between lines of unlike elements by 0.34 eV on average, or 0.16% (HSE06 by 0.26 eV and PBEsol by 0.53 eV), and by 0.5 at most. That met our own marks. It had no case like this one, with such a species on this sort of substrate, so these values' errors may be larger. The scale of Zn is set in a metallic crystal, and carries over to other materials less well. On such scales r²SCAN's binding energies of gases were off from measurements by -0.1 to +0.1 eV for Sn, -1.2 to -0.3 eV for Ti, -1.1 to -0.3 eV for Cr, +0.3 to +0.4 eV for Fe and +0.2 to +0.9 eV for Co (at most 0.3%), and no other element was tested. A distance between such a line and another element's has that error too, and shifts between like compounds should be surer. On the molecules by which we chose the PAW files, r²SCAN's shifts differed on average from those of all-electron PySCF, whose whole core relaxes, by 0.03 eV for F (3%; 8 molecules; 0.01 eV in the final-state part alone), 0.14 eV for Zn (6%; 3 molecules; 0.29 eV in the final-state part alone) and 0.03 eV for O (2%; 8 molecules; 0.05 eV in the final-state part alone). In tests on a few insulators and semiconductors, a line moved by 0.03 eV on average and 0.16 at most with the holes twice as far apart, at the same coverage (21 holes, in PBEsol); by 0.03 eV on average and 0.10 at most with a thicker slab (9 holes, in PBEsol); by 0.01 eV on average and 0.08 at most with a finer k-mesh (15 holes, in PBEsol); by 0.03 eV on average and 0.13 at most with a cutoff of 600 eV and exact projectors (9 holes, in r²SCAN). Between our thin slabs of one compound, the distance of the substrate's own lines from each other varies by up to about 0.4 eV (0.7 in SrTiO₃). No shift of a surface species from a free molecule was checked against measurements, and such a one also has the error of the face's vacuum level. The lines are for this coverage, and include the field of the species in the other cells. In three PBEsol tests outside metals, a quarter of the coverage moved a line by 0.14 to 0.37 eV, or 14 to 27% of the species' change to the vacuum level. A line also depends on its structure: bonds 0.02 Å shorter moved one molecule's Hf 4f by 0.22 eV.", "not_calculated": "The lines of 2 further sorts of atom in or beside the species.", "substrate": {"about": "Its own lines are of a hole on one atom near the clean slab's middle, which is only 6 Å under its outermost atoms, moved by their initial-state shifts to the mean of that element's atoms there.", "binding_energy_eV": {"Zn 2p3/2": {"r²SCAN": 1027.9, "HSE06": 1028.14, "PBEsol": 1027.7}, "O 1s": {"r²SCAN": 537.17, "HSE06": 537.24, "PBEsol": 537.19}}, "standard_deviation_of_those_atoms'_levels_in_r²SCAN_eV": {"Zn": 0.08, "O": 0.09}, "electronic_permittivity_in_the_slab's_middle_in_r²SCAN": 4.2, "change_of_the_vacuum_level_from_the_clean_face's_in_r²SCAN_eV": -0.24}, "lines": [{"line": "F 1s", "atom": "F1", "which_is": "F, bonded to 2 Zn of the surface", "atoms_like_it_with_itself": 1, "bond_lengths_ang": {"surface Zn": [2.0, 2.06]}, "height_over_the_clean_face's_outermost_heavy_atom_ang": -2.6, "binding_energy_eV": {"r²SCAN": 691.44, "HSE06": 691.48, "PBEsol": 691.21}, "shifts": [{"from": "free F2's F bonded to F", "eV": {"r²SCAN": -5.3, "HSE06": -5.25, "PBEsol": -5.63}, "initial-state_part_in_r²SCAN_eV": -2.03, "final-state_part_in_r²SCAN_eV": -3.27}], "in_r²SCAN": {"bader_charge_without_and_with_the_hole_e": [-0.79, -0.07], "species'_gain_of_bader_electrons_with_the_hole": 0.27, "correction_for_the_hole's_images_already_included_eV": 2.41}}, {"line": "F 1s", "atom": "F2", "which_is": "F, bonded to 3 Zn of the surface", "atoms_like_it_with_itself": 1, "bond_lengths_ang": {"surface Zn": [2.0, 2.01, 2.04]}, "height_over_the_clean_face's_outermost_heavy_atom_ang": -1.5, "binding_energy_eV": {"r²SCAN": 691.94, "HSE06": 691.99, "PBEsol": 691.72}, "shifts": [{"from": "free F2's F bonded to F", "eV": {"r²SCAN": -4.81, "HSE06": -4.74, "PBEsol": -5.12}, "initial-state_part_in_r²SCAN_eV": -1.73, "final-state_part_in_r²SCAN_eV": -3.08}], "in_r²SCAN": {"bader_charge_without_and_with_the_hole_e": [-0.75, -0.04], "species'_gain_of_bader_electrons_with_the_hole": 0.28, "correction_for_the_hole's_images_already_included_eV": 2.49}}, {"line": "Zn 2p3/2", "atom": "Zn3", "which_is": "surface Zn bonded to O and 2 F, and to 2 F of the species", "atoms_like_it_with_itself": 1, "bond_lengths_ang": {"O": [1.95], "F": [1.96, 2.01], "species F": [2.0, 2.06]}, "height_over_the_clean_face's_outermost_heavy_atom_ang": -2.7, "binding_energy_eV": {"r²SCAN": 1028.99, "HSE06": 1029.29, "PBEsol": 1028.62}, "shifts": [{"from": "the substrate's own line", "eV": {"r²SCAN": 1.09, "HSE06": 1.15, "PBEsol": 0.92}, "initial-state_part_in_r²SCAN_eV": 0.29, "final-state_part_in_r²SCAN_eV": 0.8}], "in_r²SCAN": {"bader_charge_without_and_with_the_hole_e": [1.43, 2.05], "correction_for_the_hole's_images_already_included_eV": 2.39}}, {"line": "O 1s", "atom": "O4", "which_is": "surface O bonded to O and 2 Zn", "atoms_like_it_with_itself": 2, "bond_lengths_ang": {"O": [1.48], "Zn": [1.92, 1.96]}, "height_over_the_clean_face's_outermost_heavy_atom_ang": -2.2, "doubt": "Its energy was slow to settle, probably as electrons drifted into a level that the hole pulls down. So every functional's value may include some or all of that transfer, and a measured line may be split, or lie higher. ", "binding_energy_eV": {"r²SCAN": 538.63, "HSE06": 538.85, "PBEsol": 538.56}, "shifts": [{"from": "the substrate's own line", "eV": {"r²SCAN": 1.46, "HSE06": 1.61, "PBEsol": 1.37}, "initial-state_part_in_r²SCAN_eV": 0.86, "final-state_part_in_r²SCAN_eV": 0.6}], "in_r²SCAN": {"bader_charge_without_and_with_the_hole_e": [-0.68, -0.41], "range_of_the_like_atoms'_initial-state_shifts_from_this_one_eV": [0.0, 0.24], "correction_for_the_hole's_images_already_included_eV": 2.42}}, {"line": "Zn 2p3/2", "atom": "Zn5", "which_is": "surface Zn bonded to 2 O and F, and to F of the species", "atoms_like_it_with_itself": 1, "bond_lengths_ang": {"O": [1.92, 1.95], "F": [2.04], "species F": [2.04]}, "height_over_the_clean_face's_outermost_heavy_atom_ang": -2.7, "binding_energy_eV": {"r²SCAN": 1028.79, "HSE06": 1029.07, "PBEsol": 1028.46}, "shifts": [{"from": "the substrate's own line", "eV": {"r²SCAN": 0.89, "HSE06": 0.94, "PBEsol": 0.76}, "initial-state_part_in_r²SCAN_eV": 0.36, "final-state_part_in_r²SCAN_eV": 0.53}], "in_r²SCAN": {"bader_charge_without_and_with_the_hole_e": [1.37, 1.96], "correction_for_the_hole's_images_already_included_eV": 2.39}}, {"line": "Zn 2p3/2", "atom": "Zn6", "which_is": "surface Zn bonded to O and 2 F, and to F of the species", "atoms_like_it_with_itself": 1, "bond_lengths_ang": {"O": [1.87], "F": [1.93, 1.94], "species F": [2.01]}, "height_over_the_clean_face's_outermost_heavy_atom_ang": -0.8, "binding_energy_eV": {"r²SCAN": 1028.34, "HSE06": 1028.58, "PBEsol": 1028.09}, "shifts": [{"from": "the substrate's own line", "eV": {"r²SCAN": 0.44, "HSE06": 0.44, "PBEsol": 0.39}, "initial-state_part_in_r²SCAN_eV": -0.53, "final-state_part_in_r²SCAN_eV": 0.97}], "in_r²SCAN": {"bader_charge_without_and_with_the_hole_e": [1.44, 2.06], "correction_for_the_hole's_images_already_included_eV": 2.57}}, {"line": "Zn 2p3/2", "atom": "Zn7", "which_is": "surface Zn bonded to 2 F and O, and to F of the species", "atoms_like_it_with_itself": 1, "bond_lengths_ang": {"F": [1.87, 1.93], "O": [1.92], "species F": [2.0]}, "height_over_the_clean_face's_outermost_heavy_atom_ang": -1.1, "binding_energy_eV": {"r²SCAN": 1028.97, "HSE06": 1029.28, "PBEsol": 1028.66}, "shifts": [{"from": "the substrate's own line", "eV": {"r²SCAN": 1.07, "HSE06": 1.14, "PBEsol": 0.96}, "initial-state_part_in_r²SCAN_eV": 0.13, "final-state_part_in_r²SCAN_eV": 0.94}], "in_r²SCAN": {"bader_charge_without_and_with_the_hole_e": [1.44, 2.04], "correction_for_the_hole's_images_already_included_eV": 2.55}}], "agreement_of_the_functionals": {"shifts_whose_sign_they_agree_on": 7, "shifts_whose_sign_they_disagree_on": 0, "their_mean_span": "0.23 eV, or 11% of the shifts' mean size"}, "clean_face's_top_atoms'_binding_energies_in_r²SCAN_eV": ["F bonded to 2 Zn, 0.0 Å deep: 690.70", "Zn bonded to 2 O and 2 F, 1.2 Å deep: 1028.17", "O bonded to 3 Zn, 1.8 Å deep: 536.53", "F bonded to 3 Zn, 1.9 Å deep: 691.98", "Zn bonded to 3 F and O, 1.4 Å deep: 1028.73", "Zn bonded to 3 O and F, 2.6 Å deep: 1027.94", "O bonded to 4 Zn, 2.6 Å deep: 536.99", "F bonded to 2 Zn, 0.6 Å deep: 691.15"], "structure": {"about": "In Å, with z along the outward normal. The atoms with lines are numbered, and the rest of the species and the slab's nearest atoms follow.", "cell_ang": [[12.903, 0.0, 0.0], [0.0, 10.392, 0.0], [0.0, 0.0, 23.0]], "atoms": ["F1 0.00 0.00 0.00", "F2 -0.01 2.14 1.16", "Zn3 -1.43 1.48 -0.08", "O4 1.19 -2.43 0.41", "Zn5 1.57 1.73 -0.06", "Zn6 -0.06 4.05 1.80", "Zn7 0.12 -1.29 1.52", "O 2.35 -1.65 -0.10", "O -0.16 5.70 0.92", "F -1.62 -1.26 2.22", "O 1.99 3.61 -0.09", "F 1.68 3.98 2.63", "F 1.66 -0.60 2.46", "F -1.89 3.73 2.39", "O -1.56 0.96 -1.96", "O 1.69 0.99 -1.86", "Zn 1.47 -4.33 0.04", "F -3.09 0.80 0.70", "F -1.89 3.42 -0.30", "F 3.30 1.00 0.74", "Zn 1.71 -0.99 -1.84", "Zn -1.52 -1.00 -2.00", "F -1.89 8.41 -0.26", "Zn 3.28 -0.94 1.47", "F 3.33 -4.43 0.79", "Zn 1.76 4.09 -1.94", "O 1.68 -4.33 -1.91", "Zn 3.18 3.96 1.38", "Zn -1.50 6.44 -0.08", "Zn 0.10 1.54 -2.86", "Zn 3.28 1.57 -2.83"]}, "run_times": ["the ground state of a slab in VASP, in PBEsol and then r²SCAN and then HSE06, with its answer to a field (146 atoms): 4,084 s on 16 vCPUs (Intel Xeon).", "a core hole of a slab in VASP, in PBEsol and then r²SCAN and then HSE06, 7 runs (146 atoms): 2,801 to 4,876 s each on 16 vCPUs (AMD EPYC, Intel Xeon)."]}